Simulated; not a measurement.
{"formula": "TlGe3TaO9", "space_group": "P-6c2", "property": "electronic permittivity and Born charges", "method": {"name": "HSE06 perturbation theory, with the ions held, on the structure from r²SCAN", "program": "dft", "known_error": "In our tests of HSE06 on 19 crystals without moments, the electronic permittivity was typically 2% from the measured one, and at worst 35% too low."}, "notes": ["The indices and the reflectance, at normal incidence, hold well below the gap and above the vibrations, and the polarisability is by Clausius and Mossotti's relation. A single permittivity is a mean over directions, and the single index and the reflectance follow from the mean electronic permittivity. The principal indices are listed lowest first, and the birefringence is their spread.", "Tensors have x along a and y in the plane of a and b, and a Born tensor is that of the atom at its site's listed position, with a row for each direction of the field. An element's sites are numbered in the structure's order.", "The structure's stability wasn't tested in HSE06.", "The values leave out spin–orbit coupling.", "The remaining notes are on the crystal's structure and ground state.", "In a wide-gap oxide of Ti, V, Nb, Ta, Mo or W, the gap in r²SCAN is typically 0 to 15% below the measured edge of absorption, by our tests."], "values": {"electronic_permittivity": 3.21, "refractive_index": 1.79, "principal_refractive_indices": [1.787, 1.787, 1.802], "birefringence": 0.015, "reflectance_below_the_gap": 0.08, "electronic_polarisability_Å3_per_formula_unit": 22.2, "electronic_permittivity_tensor": [[3.19, 0, 0], [0, 3.19, 0], [0, 0, 3.25]], "born_charges_e": [{"site": "Tl", "mean": 1.69, "tensor": [[1.95, 0, 0], [0, 1.95, 0], [0, 0, 1.18]]}, {"site": "Ge", "mean": 3.69, "tensor": [[3.09, -0.11, 0], [0.39, 4.2, 0], [0, 0, 3.79]]}, {"site": "Ta", "mean": 6.67, "tensor": [[6.27, 0, 0], [0, 6.27, 0], [0, 0, 7.46]]}, {"site": "O1", "mean": -1.87, "tensor": [[-1.5, 0.62, 0], [0.39, -2.93, 0], [0, 0, -1.17]]}, {"site": "O2", "mean": -2.31, "tensor": [[-1.83, -0.61, 0.97], [-0.68, -2.34, 0.79], [1.09, 0.96, -2.75]]}]}, "structure": {"cell": {"a": 7.047, "c": 10.196}, "sites": [["Tl", "2a", 0, 0, 0], ["Ge", "6k", 0.4511, 0.0445, 0.25], ["Ta", "2c", "1/3", "2/3", 0], ["O", "6k", 0.4032, 0.2666, 0.25], ["O", "12l", 0.1063, 0.4333, 0.1102]], "relaxed_in": "r²SCAN", "starting_structure": "a measured one from the Crystallography Open Database"}, "ground_state": {"method": "r²SCAN", "program": "dft", "energy_above_hull_meV_per_atom": 15, "magnetic_order": "none"}, "run_times": {"this_property": ["HSE06 single point (28 atoms, 2×2×2 k-mesh): 17 s on 16 vCPUs (Intel Xeon).", "HSE06 DFPT permittivity and Born charges with their ground state (28 atoms, 2×2×2 k-mesh, further k-points of its own for the field's response): 53 s on 16 vCPUs (AMD EPYC).", "Together these used 19 vCPU-minutes."]}}